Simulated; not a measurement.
{"formula": "AgZn2GaSe4", "space_group": "I-42m", "property": "electronic permittivity and Born charges", "method": {"name": "HSE06 perturbation theory, with the ions held, on the structure from r²SCAN", "program": "dft", "known_error": "In our tests of HSE06 on 19 crystals without moments, the electronic permittivity was typically 2% from the measured one, and at worst 35% too low."}, "notes": ["The indices and the reflectance, at normal incidence, hold well below the gap and above the vibrations, and the polarisability is by Clausius and Mossotti's relation. A single permittivity is a mean over directions, and the single index and the reflectance follow from the mean electronic permittivity. The principal indices are listed lowest first, and the birefringence is their spread.", "Tensors have x along a and y in the plane of a and b, and a Born tensor is that of the atom at its site's listed position, with a row for each direction of the field.", "The structure's stability wasn't tested in HSE06.", "The remaining notes are on the crystal's structure and ground state.", "r²SCAN puts Cu's and Ag's filled d levels too high, so such a compound's gap is typically 0.6 to 1.1 eV too narrow, and can close."], "caution": "Some of these results are doubtful; see the notes after them.", "values": {"electronic_permittivity": 6.53, "refractive_index": 2.56, "principal_refractive_indices": [2.552, 2.558, 2.558], "birefringence": 0.007, "reflectance_below_the_gap": 0.191, "electronic_polarisability_Å3_per_formula_unit": 29.4, "electronic_permittivity_tensor": [[6.54, 0, 0], [0, 6.54, 0], [0, 0, 6.51]], "born_charges_e": [{"site": "Ag", "mean": 1.08, "tensor": [[1.14, 0, 0], [0, 1.14, 0], [0, 0, 0.96]]}, {"site": "Zn", "mean": 2.14, "tensor": [[2.21, 0.17, 0], [-0.17, 2.21, 0], [0, 0, 2.02]]}, {"site": "Ga", "mean": 2.67, "tensor": [[2.51, 0, 0], [0, 2.51, 0], [0, 0, 2.97]]}, {"site": "Se", "mean": -2.01, "tensor": [[-2.02, 0.12, 0.36], [0.12, -2.02, 0.36], [0.27, 0.27, -1.99]]}]}, "structure": {"cell": {"a": 5.824, "c": 11.213}, "sites": [["Ag", "2a", 0, 0, 0], ["Zn", "4d", 0, 0.5, 0.25], ["Ga", "2b", 0, 0, 0.5], ["Se", "8i", 0.2346, 0.2346, 0.3707]], "relaxed_in": "r²SCAN", "starting_structure": "a calculated one from the Materials Project"}, "ground_state": {"method": "r²SCAN", "program": "dft", "energy_above_hull_meV_per_atom": 9, "magnetic_order": "none"}, "notes_on_the_results": {"notes": ["The field's k-mesh was a little too coarse. So the response is corrected by two thirds of the change that r²SCAN shows from that mesh to a converged one, since HSE06's electronic permittivity changed by about that share in our tests. Uncorrected, its mean is 6.36.", "Where the gap without exact exchange is narrow or closed, as it is here, HSE06's electronic permittivity can be far off.", "The remaining notes are on the crystal's structure and ground state.", "Learned potentials relaxed some other structures of this formula and put them higher, and DFT didn't calculate them, so one may still be lower."]}, "run_times": {"this_property": ["HSE06 single point (8 atoms, 75 k-points): 91 s on 16 vCPUs (Intel Xeon).", "HSE06 DFPT permittivity and Born charges with their ground state (8 atoms, 75 k-points): 13 min on 16 vCPUs (AMD EPYC).", "r²SCAN DFPT permittivity and Born charges with their ground state (8 atoms, 75 k-points): 3.1 min on 4 vCPUs (AMD EPYC).", "r²SCAN DFPT permittivity and Born charges with their ground state, 2 runs (8 atoms): 2.8 min (147 k-points, 256-point k-mesh for the field's response in a reduced basis) and 14 min (432 k-points, 768-point k-mesh for the field's response in a reduced basis) on 16 vCPUs (AMD EPYC).", "Together these used 8.6 vCPU-hours."]}}